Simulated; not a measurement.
{"property": "adsorption energy", "adsorbate": "W(CO)6", "adsorbate_name": "hexacarbonyltungsten", "adsorbate_formula": "C6O6W", "surface": "bare rutile TiO₂(110)", "series": ["Adsorption of compounds of W on bare rutile TiO₂(110), changing the ligands", "Adsorption of W(CO)6 on rutile TiO₂(110), changing how the surface is ended"], "definition": "The energy of the slab with one adsorbate, less those of the relaxed clean slab and the free adsorbate, so that a negative one means binding. It has no zero-point, thermal or spin–orbit term.", "method": "Plane-wave PAW DFT, with a dipole correction and Gaussian smearing of 0.01 eV, extrapolated to none. r²SCAN+rVV10 relaxed the slabs at a cutoff of 570 eV with a shifted 2×2 mesh. rev-vdW-DF2, RPBE-D3, HSE06-D3 and ωB97M-V are self-consistent single points on those structures, at 510 eV (570 for ωB97M-V). D3 is the dftd3 library's, with zero damping for RPBE and Becke–Johnson damping for HSE06. The free adsorbate is in a box, at Γ, relaxed from a conformer that the learned potential OrbMol chose. The DFT code's cutoffs are the middle of a smooth edge, and its single points have its search for lower electronic states. The slab's runs have no spin, and that with the adsorbate was tested for a magnetic state.", "slab": "The slab was cut from the bulk crystal, with 3 trilayers, of which the lowest is held. Its back has split water, which stands in for the crystal below. Its cell has 78 O, 12 H and 36 Ti, and one adsorbate on one side, which is 0.87 per nm².", "search": "The learned potential PET-MAD with D3 and another learned potential proposed poses from 240 starts and 64 further moves. DFT took a few steps in 10 trials, and went on to relax 6. The search was for the whole molecule, and didn't look for its reactions, whose products may lie much lower. Starts were put in contact, so a barrier may lie between the gas and a structure here.", "known_errors": "Against 25 measured energies of small molecules on bare MgO, TiO₂ and ZnO, r²SCAN+rVV10 passed our check. It missed them by 0.12 eV on average (20% of their mean), always binding too strongly, and changes between like cases by 0.08 eV (23%). The other methods' errors in the energies were 9% in rev-vdW-DF2, 17% in RPBE-D3, 24% in HSE06-D3 and 19% in ωB97M-V. None of those adsorbates had W, so this case counts as unchecked. In 76 adsorptions of molecules on silicon and, less often, its oxide and nitride, mostly weak ones, the mean differences from our values corrected to CCSD(T) were 8% (0.05 eV) for r²SCAN+rVV10, 10% for rev-vdW-DF2, 12% for ωB97M-V, 15% for RPBE-D3 and 17% for HSE06-D3. In 70 random cases, two searches that were at least as thorough as this one differed by over 0.05 eV in five (by up to 1.2 eV, or about 50%), and in a sixth only one of them found a minimum with the molecule whole. So a lower structure is missed in a few per cent or more. In 25 cases, 1.3 to 2 times the area moved the energy by 0.02 eV on average (1%), and 0.19 at most. In 27 cases on nine crystalline faces, a slab half as thick again moved it by 0.01 eV on average (1%) and 0.08 at most, but on rutile TiO₂(110) the thickness moved it by up to 0.3 eV (12%).", "notes": ["Binding on this face swings with the number of layers. On the bare slab, split water is bound about 0.1 eV (8%) more strongly than the mean for six and seven layers, and NH₃ within 2% of it. The slab's highest filled level lies in its lower half, about 0.3 eV inside the upper half's gap."], "adsorption_energy_eV": {"r²SCAN+rVV10": -0.91, "rev-vdW-DF2": -0.66, "RPBE-D3": -0.67, "HSE06-D3": -1.09, "ωB97M-V": -0.96}, "agreement": "The 5 functionals agree on the sign. They span 0.43 eV, or 47% of r²SCAN+rVV10's value.", "log10_of_the_desorption_rate_per_s": {"about": "Only an estimate, which takes the binding energy for the barrier. Its prefactor of 1e16 per second is assumed, and could be off by two or three powers of ten. Each 0.1 eV of error in the energy is about another, and r²SCAN+rVV10 mostly binds too strongly, so the true rate is probably higher, and may lie outside the range. A reaction may come first.", "150 °C": {"r²SCAN+rVV10": 5, "range_over_the_functionals": [3, 8]}, "300 °C": {"r²SCAN+rVV10": 8, "range_over_the_functionals": [6, 10]}}, "in_r²SCAN+rVV10": {"geometry": {"about": "A bond here is a distance within 0.4 Å of the sum of two covalent radii, or 0.3 Å with H.", "binding": "2 of its O are each bonded to 1 Ti of the surface.", "bonds_to_the_surface": {"adsorbate O (which had bonds to 1 C) to surface Ti (which had bonds to 5 O)": {"ang": [2.53, 2.55], "bond_index_ICOBI": [0.1, 0.1]}}, "height_of_its_lowest_O_over_the_outermost_O_ang": 1.11, "its_most_changed_bonds_free_and_adsorbed_ang": {"W–C": [[2.048, 2.062], [2.048, 2.061], [2.048, 2.038], [2.048, 2.04]], "C–O": [[1.142, 1.152], [1.142, 1.152], [1.142, 1.138], [1.142, 1.138]]}, "largest_move_in_the_slab_but_for_H_ang": {"O": 0.06}, "shortest_distance_to_its_periodic_images_ang": 6.57}, "parts_of_the_energy_eV": {"straining_the_slab": 0.06, "straining_the_adsorbate": 0.12, "joining_the_two_in_those_shapes": -1.09}, "rVV10's_term_within_the_whole_eV": -0.54, "bader_charges_e": {"net_on_the_adsorbate's_atoms": 0.03, "at_its_closest_bonds_before_and_after": {"adsorbate O (which had bonds to 1 C)": [-1.17, -1.21], "surface Ti (which had bonds to 5 O)": [2.33, 2.34]}}, "dipole_of_the_free_adsorbate_debye": 0.0, "shift_of_the_vacuum_level_on_adsorption_eV": -0.71, "other_relaxed_structures": [{"binding": "2 of its O are each bonded to 1 Ti of the surface.", "closest_bonds": ["adsorbate O (which had bonds to 1 C) to surface Ti (which had bonds to 5 O), 2.48 Å", "adsorbate O (which had bonds to 1 C) to surface Ti (which had bonds to 5 O), 2.48 Å"], "energy_from_the_same_zero_eV": -0.85}, {"binding": "2 of its O are each bonded to 1 Ti of the surface; 1 of its C is bonded to 1 O of the surface.", "closest_bonds": ["adsorbate O (which had bonds to 1 C) to surface Ti (which had bonds to 5 O), 2.00 Å", "adsorbate C (which had bonds to 1 O and 1 W) to surface O (which had bonds to 2 Ti), 1.37 Å"], "energy_from_the_same_zero_eV": -0.31}, {"binding": "It is split into C5O5W (bonded to the surface's O and Ti) and CO2 (with O from the slab, with no bond to the surface). Within the adsorbate 1 W–C bond opened. Within the slab 2 Ti–O bonds opened.", "moment_muB": 2.0, "energy_from_the_same_zero_eV": 0.15}], "structure": {"about": "In Å, from the slab's nearest atom, with z along the outward normal.", "cell_ang": [[10.972, 0.0, 0.0], [3.312, 10.46, 0.0], [0.0, 0.0, 31.0]], "adsorbate": ["W -2.36 -1.75 4.34", "C -3.66 -2.70 3.09", "O -4.47 -3.29 2.52", "C -1.06 -0.80 3.09", "O -0.26 -0.21 2.51", "C -1.14 -3.41 4.35", "O -0.46 -4.33 4.41", "C -3.57 -0.09 4.36", "O -4.24 0.83 4.42", "C -3.47 -2.57 5.85", "O -4.07 -3.01 6.72", "C -1.23 -0.93 5.84", "O -0.62 -0.49 6.71"], "nearest_atoms_of_the_slab": ["Ti 0.00 0.00 0.00", "Ti -4.76 -3.48 0.00", "O -0.47 -1.87 0.23", "O -1.92 0.11 0.24", "O -2.83 -3.60 0.23", "O -4.28 -1.62 0.24", "O -0.48 -4.34 1.40", "O -4.28 0.85 1.40", "O 1.92 -0.11 0.28", "O 0.48 1.86 0.29", "O -5.24 -5.35 0.28", "O -6.68 -3.38 0.29", "O 1.90 -2.60 1.41", "O -2.85 -6.08 1.41", "O -1.91 2.60 1.41", "O -6.66 -0.88 1.41", "Ti -2.38 -1.74 -0.07"]}}, "orbital_levels_from_the_vacuum_eV": {"about": "A thin slab's edges differ from a thick crystal's, and may be those of either face. An empty level within 1.2 eV of the vacuum is left out.", "r²SCAN+rVV10": {"clean_slab_over_the_whole_zone": {"highest_filled": -7.53, "lowest_empty": -5.3}, "free_adsorbate": {"highest_filled": -6.6, "lowest_empty": -2.74}, "clean_slab_on_the_mesh": {"highest_filled": -7.59, "lowest_empty": -5.22}, "with_the_adsorbate_on_the_mesh": {"highest_filled": -6.66, "lowest_empty": -4.51, "shares_of_those_on_the_adsorbate": [0.99, 0.0]}}, "HSE06": {"clean_slab_over_the_whole_zone": {"highest_filled": -8.26, "lowest_empty": -4.88}, "free_adsorbate": {"highest_filled": -6.92, "lowest_empty": -2.38}, "clean_slab_on_the_mesh": {"highest_filled": -8.33, "lowest_empty": -4.82}, "with_the_adsorbate_on_the_mesh": {"highest_filled": -6.97, "lowest_empty": -4.13, "shares_of_those_on_the_adsorbate": [0.99, 0.0]}}}, "runs_below": "They are those on the slab with its adsorbate, and any that ran out of memory. The references' had like inputs, and are left out with their warnings. The first steps were stopped after six on purpose, which the DFT code can call a failure.", "run_times": ["relaxations with a learned potential, and not DFT (139 atoms): 29 s on one shared H100.", "search for poses with the learned potential PET-MAD-S 1.6.0 and D3 (139 atoms): 1,867 s on 16 vCPUs (AMD EPYC).", "r²SCAN+rVV10 first steps from several poses in the DFT code, 3 runs (139 atoms): 1,698 to 2,531 s each on 8 vCPUs (AMD EPYC, Intel Xeon).", "r²SCAN+rVV10 relaxation, 6 runs (139 atoms): 194 to 1,405 s each on 8 vCPUs (AMD EPYC, Intel Xeon).", "r²SCAN+rVV10 single point, 5 runs (139 atoms): 263 to 1,853 s each on 16 vCPUs (AMD EPYC, Intel Xeon).", "r²SCAN+rVV10 relaxation (139 atoms): 1,489 s on 16 vCPUs (Intel Xeon).", "rev-vdW-DF2 and RPBE single points (139 atoms): 175 s on 8 vCPUs (Intel Xeon).", "HSE06 single point (139 atoms): 2,604 s on 16 vCPUs (Intel Xeon).", "run in the DFT code that needed more memory: 2,398 s on 16 vCPUs (AMD EPYC).", "ωB97M-V single point (139 atoms): 7,248 s on 32 vCPUs (Intel Xeon)."]}